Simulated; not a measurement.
{"formula": "Ba2CoTaO6", "space_group": "Immm", "property": "electric field gradients and quadrupole couplings", "method": {"name": "r²SCAN+U (U = 2.3 eV on Co)", "program": "dft", "known_error": "In our tests on 74 crystals, none a known magnet or with a U, 83 quadrupole couplings lay typically 10% from the measured ones, but small ones can be far off, and in four salts with nearly degenerate d orbitals Fe's Mössbauer splittings were mostly 1.6 to 3 times too large."}, "notes": ["The gradients are for atoms at rest. Vzz is the tensor's principal value of largest size. A coupling is the size of eQVzz/h, for the isotope's tabulated quadrupole moment Q (Stone, IAEA, INDC(NDS)-0833, 2021). A site's number counts its element's sites in the structure's order.", "Spin–orbit coupling is left out, which can move the gradients at and beside Ta. In our tests it moved some heavy elements' by next to nothing, and Bi's in Bi₂Se₃ by over half.", "The gradients are those of the magnetic state, whose order, uneven filling of the orbitals or slight distortion can give a site a gradient or an asymmetry that the structure's symmetry forbids. Where it makes a site's atoms differ, the largest is given. An NQR line leaves out the hyperfine field of that order, which would split it.", "The remaining notes are on the crystal's structure and ground state.", "In our tests on oxides, the gap in r²SCAN with a U missed measured ones by 0.5 eV on average, and was about as often too wide as too narrow.", "r²SCAN+U can choose the wrong magnetic order, or give one to a crystal that really has none.", "With a U, an order of the d orbitals can distort a crystal far more than it really does."], "caution": "The crystal's structure or ground state is in some doubt; see the notes after the results.", "structure": {"cell": {"a": 5.661, "b": 5.711, "c": 8.184}, "sites": [["Ba", "4i", 0, 0, 0.2491], ["Co", "2b", 0, 0.5, 0.5], ["Ta", "2d", 0.5, 0, 0.5], ["O", "4j", 0.5, 0, 0.257], ["O", "8n", 0.25, 0.2524, 0]], "relaxed_in": "r²SCAN+U (U = 2.3 eV on Co)", "starting_structure": "a calculated one from the Open Quantum Materials Database"}, "values": {"sites": {"Ba": {"Vzz_1e21_V_per_m2": -1.27, "asymmetry": 0.08, "isotope": "137Ba", "quadrupole_coupling_size_MHz": 7.27, "highest_NQR_line_MHz": 3.64}, "Co": {"Vzz_1e21_V_per_m2": 19.6, "asymmetry": 0.24, "Vzz_axis": "along b", "isotope": "59Co", "quadrupole_coupling_size_MHz": 199, "highest_NQR_line_MHz": 42.3}, "Ta": {"Vzz_1e21_V_per_m2": -5.78, "asymmetry": 0.15, "isotope": "181Ta", "quadrupole_coupling_size_MHz": 443, "highest_NQR_line_MHz": 94.8}, "O1": {"Vzz_1e21_V_per_m2": 3.89, "asymmetry": 0.32, "isotope": "17O", "quadrupole_coupling_size_MHz": 2.41, "highest_NQR_line_MHz": 0.708}, "O2": {"Vzz_1e21_V_per_m2": 4.4, "asymmetry": 0.2, "isotope": "17O", "quadrupole_coupling_size_MHz": 2.72, "highest_NQR_line_MHz": 0.81}}}, "ground_state": {"method": "r²SCAN+U", "program": "dft", "energy_above_hull_meV_per_atom": 32, "magnetic_order": "antiferromagnetic", "kind_of_order_is_decided_in_this_method": false}, "notes_on_the_results": {"notes": ["By Löwdin's projections, Co's d orbitals hold 6.85 electrons, and dxy + dx²−y² − (dxz + dyz)/2 − dz² is +0.69, with z along the axis of Vzz. These counts move charge from anions to cations, so they compare only between sites with like neighbours, and to about 0.03 electron. A positive imbalance makes Vzz more positive, but uneven p orbitals, which aren't counted, often outweigh it.", "The remaining notes are on the crystal's structure and ground state.", "The crystal's structure is within 0.1 Å of space group I4/mmm.", "The crystal's relaxation began in space group I4/mmm with 10 atoms in the primitive cell, and didn't keep that symmetry.", "The crystal lies 32 meV per atom above another structure of this formula, one built by analogy with a form of Ba₂CrTaO₆, in space group P6_3/mmc.", "The electrons with a U may settle in several states, and this is the lowest that a search found in this cell."]}, "run_times": {"this_property": ["r²SCAN+U single point with electric field gradients (20 atoms, 160 k-points, spin-polarised): 29 s on 16 vCPUs (AMD EPYC).", "r²SCAN+U single point (20 atoms, 160 k-points, spin-polarised): 34 s on 16 vCPUs (AMD EPYC).", "Together these used 17 vCPU-minutes."]}}